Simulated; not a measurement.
{"formula": "SrAu6Al", "space_group": "R-3m", "property": "optical response and colour of a metal", "method": {"name": "r²SCAN", "program": "dft", "known_error": "In our tests on 21 metals, its reflectance near 633 nm missed the measured one by 4 percentage points in the median, but by 19 to 28 in copper, TiN and AuAl₂, and in an earlier test by 38 in VN."}, "notes": ["The spectrum is that of independent particles, without local fields or spin–orbit coupling. The free electrons' damping isn't calculated, but taken as 0.1 eV. The transitions between bands are smeared by 0.1 eV, and their lifetimes, which would smooth peaks and dips, are left out.", "A reflectance is a flat surface's at normal incidence, and the colour is that of its mirror reflection in daylight. They and ε are means over polarisations. The film is free-standing and has that mean ε, and the sunlight is AM1.5G. The sphere is far smaller than the wavelength, and a value for a range is a mean over photon energy.", "r²SCAN puts the filled d bands of Au too high, so any transitions from them begin too low, in a true metal by some tenths of an eV.", "The lowest plasmon is taken as the first energy at which ε₁ rises through zero with an ε₂ under 2, or under 5 if that zero is sharp."], "structure": {"cell": {"a": 6.917, "c": 12.657}, "sites": [["Sr", "3a", 0, 0, 0], ["Au", "18h", 0.1327, 0.8673, 0.2285], ["Al", "3b", 0, 0, 0.5]], "relaxed_in": "r²SCAN", "starting_structure": "a calculated one from the Alexandria database"}, "values": {"unscreened_plasma_energy_of_free_electrons_eV": 4.56, "least_unscreened_plasma_energy_over_polarisations_eV": 2.25, "polarisation_of_plasmon_and_onset": "across c", "lowest_plasmon_eV": null, "interband_onset_eV": null, "reflectance_percent": {"450 nm": 61, "550 nm": 66, "633 nm": 67, "650 nm": 67}, "permittivity_at_633_nm": {"ε1": -9.0, "ε2": 22}, "interband_ε2": {"0.5 eV": 88, "0.75 eV": 45, "1 eV": 24, "1.25 eV": 22, "1.5 eV": 21, "2 eV": 21, "3 eV": 7.6, "5 eV": 4.6}, "plasmonic_quality_−ε1/ε2_at_633_nm": 0.41, "colour_CIELAB": {"L*": 85, "a*": -1, "b*": 4, "C*": 4}, "sunlight_absorbed_by_an_opaque_piece_percent": 35, "daylight_through_a_10_nm_film_percent": 25, "width_of_hyperbolic_range_eV": 0.0, "absorption_of_a_small_sphere_in_water_um2_per_um3": {"400 to 700 nm": 21, "700 to 1350 nm": 4.6}, "mean_interband_ε2_from_800_to_2500_nm": 36}, "ground_state": {"method": "r²SCAN", "program": "dft", "energy_above_hull_meV_per_atom": 62, "magnetic_order": "none"}, "notes_on_the_results": {"notes": ["The free electrons' plasma energy is 4.56 eV (5.4 across c and 2.3 along c). The plasmon is given for light polarised across c, where the crystal conducts best. That polarisation's ε₁ first rises through zero at 7.24 eV, but with an ε₂ of 2.6 that is too damped to count as a plasmon. With such a loss a zero counts only if its width is under a fifth of its energy, and this one's width is 4.21 eV. That polarisation has no plasmon up to 22 eV.", "Up to 8 eV, the mean ε₂ of the transitions between bands has a local peak of 88 at 0.5 eV. For light polarised across c, the ε₂ of the transitions between bands is already over 1 at 0.3 eV, the lowest energy that is looked at, so no onset is given.", "At 633 nm, by axis, ε is −15 + 18i across c and 3.8 + 30i along c. Depending on the polarisation, it reflects 72% across c and 58% along c, a contrast of 14 points.", "The absorption of a small sphere of it in water has no strong, clear peak between 0.5 and 5 eV, but rises to 91 μm² per μm³ by 5 eV. The sphere's plasmon needs ε₁ near −3.5 and a small ε₂.", "From 1.01 eV to 2.06 eV, ε₁ is negative for one polarisation and positive for another, and that is the widest of several such stretches. But to count as hyperbolic it has to be larger in size than ε₂ in both, and no such range is 0.05 eV wide. Within that stretch it comes nearest at 1.16 eV, where ε is −20 + 28i across c and 8.4 + 12i along c."]}, "run_times": {"this_property": ["r²SCAN single point with independent-particle optics (8 atoms, 400 k-points, 120 bands, k·p interpolation between the k-points): 2.2 min on 4 vCPUs (Intel Xeon)."]}}